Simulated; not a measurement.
{"formula": "CrMnAl", "space_group": "I4mm", "property": "relaxed structure and formation energy", "method": {"name": "r²SCAN", "program": "dft", "known_error": "On magnetic metals in our tests, it missed measured formation enthalpies by 0.08 eV per atom and volumes by 2% on average. Its competing phases and elements may have used any of our builds. Put on one zero, their energies agreed within 0.13 meV per atom in nine of ten, but about one magnetic run in fifty ended in another state."}, "notes": ["A learned potential took the relaxation's first steps, and DFT finished it. No distortion of lower symmetry was looked for, except any that an order of spins or orbitals brings, so the crystal may be unstable against one.", "The hull is built from a list of measured and predicted phases of these elements, in the same method. Most of those were relaxed by a learned potential and then loosely by DFT, which in a few left the potential's cell as it was.", "In our tests the cohesive energies of 22 transition metals missed by 0.4 eV per atom on average, and a compound carries its elements' errors in proportion.", "The states at the Fermi level are averaged over about 0.1 eV.", "The formation energy is relative to antiferromagnetic bcc Cr, antiferromagnetic δ-Mn (lower in r²SCAN than its usual form) and fcc Al.", "Our list of phases has no other structure of this formula, so none was compared.", "r²SCAN puts the magnetic metals Cr, Fe and Co too low in energy beside many of their compounds, so one that has been made can seem unstable, most of all where that element is among its competing phases. In our tests, the formation energies of CoSb, Co₂P, Zr₂Co, HfCo₂, FeGe, FeSi and Cr₃Si lay about 0.1 to 0.2 eV per atom above measured ones, but those of Pt's alloys with Cr or Fe (CrPt₃, FePt, FePt₃ and Fe₃Pt) lay about as far below.", "r²SCAN can give a metal moments that are too large, or that the real one lacks, and can choose the wrong order.", "r²SCAN's large moments on Cr or Mn made several metals' volumes over 5% too large in our tests."], "caution": "Some of these results are doubtful; see the notes after them.", "structure": {"cell": {"a": 3.107, "c": 8.731}, "sites": [["Cr", "2a", 0, 0, 0], ["Mn", "2a", 0, 0, 0.3448], ["Al", "2a", 0, 0, 0.6751]], "relaxed_in": "r²SCAN", "before_relaxation": {"source": "a calculated one from the Alexandria database", "space_group": "I4mm", "cell": {"a": 2.866, "c": 8.796}, "sites": [["Cr", "2a", 0, 0, 0], ["Mn", "2a", 0, 0, 0.3609], ["Al", "2a", 0, 0, 0.6837]]}}, "values": {"formation_energy_eV_per_atom": -0.153, "energy_above_hull_meV_per_atom": 63, "cohesive_energy_eV_per_atom": 3.59, "band_gap_eV": 0.0, "states_at_fermi_level_per_eV_per_atom": 0.6, "unenhanced_sommerfeld_coefficient_mJ_per_K2_per_mol_of_atoms": 1.41, "density_g_per_cm3": 5.28, "volume_Å3_per_atom": 14.05, "magnetic_order": "antiferromagnetic", "kind_of_order_is_decided_in_this_method": true, "net_moment_μB_per_formula_unit": 0.0, "dimensions_of_bonding": 3, "is_polar": true, "nearest_neighbours_Å": {"Cr–Mn": 2.58, "Mn–Al": 2.65}, "neighbours": {"Cr": "5 Mn (4 at 2.58 and 1 at 3.01 Å) and 5 Al (4 at 2.68 and 1 at 2.84 Å)", "Mn": "5 Cr (4 at 2.58 and 1 at 3.01 Å) and 5 Al (4 at 2.65 and 1 at 2.88 Å)", "Al": "5 Mn (4 at 2.65 and 1 at 2.88 Å), 5 Cr (4 at 2.68 and 1 at 2.84 Å) and 4 Al at 3.11 Å"}, "shortest_distances_of_other_pairs_Å": {"Cr–Cr": 3.11, "Mn–Mn": 3.11}, "lowest_mixture_of_other_formulas": [{"formula": "MnAl", "space_group": "P4/mmm", "share_of_atoms": 0.667, "formation_energy_eV_per_atom": -0.324, "structure_is_from": "the Materials Project"}, {"formula": "Cr", "share_of_atoms": 0.333}], "energy_above_that_mixture_meV_per_atom": 63}, "notes_on_the_results": {"notes": ["In a separate calculation of its elastic constants at 0 K, a strain lowered the structure's energy, so it came out mechanically unstable. These values are for it undistorted."]}, "run_times": {"relaxation_and_ground_state": ["The learned potential PET-OMat, first guess at the structure, which DFT may not use (3 atoms): 10 s on 4 vCPUs (AMD EPYC).", "r²SCAN single point, 2 runs (3 atoms, spin-polarised): 15 s (243 k-points) and 22 s (864 k-points, light settings) on 4 vCPUs.", "r²SCAN relaxation, 2 runs (3 atoms, 972 k-points, spin-polarised): 12 s (2 steps) and 50 s (15 steps) on 4 vCPUs (Intel Xeon).", "r²SCAN relaxation, 7 runs (spin-polarised): from 8 s (6 atoms, 480 k-points, 9 steps) to 22 s (3 atoms, 6,561 k-points, 7 steps) on 16 vCPUs (AMD EPYC), summing to 91 s.", "r²SCAN single point, 21 runs (spin-polarised): from 7 s (3 atoms, 864 k-points, light settings) to 32 s (12 atoms, 200 k-points, light settings) on 4 vCPUs, summing to 4.8 min.", "r²SCAN single point (12 atoms, 200 k-points, spin-polarised, light settings): 9 s on 16 vCPUs (AMD EPYC).", "r²SCAN single point with band energies (6 atoms, 968 k-points, bands at 247 k-points, spin-polarised): 8 s on 16 vCPUs (AMD EPYC).", "Together these used 55 vCPU-minutes."]}}